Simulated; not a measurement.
{"material": "amorphous SiO₂/largely crystalline HfO₂ with an oxide layer of 75% Lu and 25% Sr", "family": "dipole layers between amorphous silica and largely crystalline hafnia", "design": {"dopant": "Lu", "codopant": "Sr", "share": 25}, "added_cations_1e14_per_cm2": {"Lu": 5.44, "Sr": 1.81}, "method": "Learned potentials made this structure. NEP89 quenched the two films, and PET-MAD relaxed them, and then, with every mass set to 25 u, melted the middle of the stack at 5000 K, held it at 3200 K for 4.5 ps, cooled it to 1400 K in 9 ps and then to 100 K, and relaxed it. r²SCAN in our DFT code at 500 eV (PAW, Γ point, dipole correction) then relaxed it for up to 12 steps, towards 0.12 eV/Å. Atoms tagged 0 stayed where the potentials put them, and those tagged 2 moved as one body. The undoped stacks' and crystalline oxides' values were calculated beforehand in our DFT code, with the same PAW files. A threshold shift is the vacuum step of a blank, which is the same stack with a layer of HfO₂, less this stack's.", "check_against_measurements": {"summary": "This method missed its check against measured shifts twice. At first, against the stack with no layer, only three of La, Al, Y, Mg and Sc had the right sign, where four were asked. The blank was brought in after that, and Ti, Ta, Sr and three lanthanides were tried, the last with Y standing in for them in the melt. Differences between layers were then 0.32 V off (root mean square), where 0.25 was allowed and predicting no change gives 0.44. Against the blank, ten of the 11 shifts were too negative, and two of the three measured as positive weren't reproduced. The most negative shift was about twice the largest reported for it, and for the four new elements with negative measured shifts, differences were no better than predicting none. So the check supports a large change's direction, and not its size. Most measured doses are unknown, and two values are inferred from abstracts. The other elements, and the gap, thickness and energy, are unchecked.", "properties": {"threshold shift": {"bar": "missed, with differences between layers 0.32 V off, where 0.25 was allowed and predicting no change gives 0.44, and two of three measured positive shifts not reproduced", "least_change_taken_as_resolved": "0.75 V"}}}, "limits": "There is no silicon channel, gate metal or fixed charge, and the layer was put at the interface by hand. The potentials have no explicit long-range electrostatics. PET-MAD's energies favour large dipoles more than r²SCAN's do, so it probably exaggerates differences between layers. The slab's free faces can set its gap. The melt's height is fixed by an assumed volume for each oxide, which the added thickness mostly repeats.", "zero_of_the_shifts": "The blank only adds HfO₂ to HfO₂, which should shift nothing, yet its vacuum step lies 0.26 ± 0.05 V from that of the stack with no layer, for an unknown cause. So the zero of these shifts is unsure by about that much, and those from the blank were mostly more negative than the measured ones.", "cells": 126, "threshold_shift_V": {"mean": -0.418, "standard_error": 0.079}, "added_thickness_angstrom": {"mean": 2.463, "standard_error": 0.026}, "slab_gap_r2SCAN_plus_HSE06_opening_eV": {"mean": 4.897, "standard_error": 0.047}, "energy_per_cation_from_crystalline_oxide_eV": {"mean": -0.158, "standard_error": 0.033}, "single_cells_shifts_V": [0.59, -0.96, 0.02, -1.08, -0.05, -1.61, 0.45, -1.13, -0.56, -1.47, -0.66, 0.37, -0.27, -1.04, -1.94, -1.07, -2.56, -0.09, 1.34, 1.13, -0.44, -0.75, -0.2, 0.6, -2.22, 0.66, -1.16, 0.23, -0.09, -0.55, 0.16, -2.06, -0.26, 0.89, 0.76, -2.23, -0.89, 0.26, -2.13, -0.58, 0.0, -0.72, -0.27, -0.49, 0.02, 1.63, -0.5, 1.88, -1.34, -1.21, 0.39, -0.28, -0.07, 0.02, -0.45, -0.76, 0.18, 0.9, -0.4, 0.29, -0.78, -0.91, 0.72, -0.89, 0.12, -0.93, -0.12, 0.49, 0.11, -0.62, -0.64, -0.23, -1.15, -1.2, 0.44, 0.92, 0.09, -0.15, -0.39, 0.86, -0.52, -1.01, -0.92, -0.95, 0.84, -0.15, -0.51, -0.92, 1.23, -0.82, 0.24, 1.51, -1.45, -0.91, 0.12, -1.87, -1.01, -1.92, -0.72, -0.41, 0.73, 0.21, -0.22, 0.56, -1.32, -1.05, -1.89, -1.5, 0.25, -1.46, -2.06, -1.26, -0.72, -1.14, -0.45, 0.45, -1.25, -0.96, 0.24, 0.03, 0.29, -0.83, -0.17, -1.69, 0.03, -1.26], "report": "Means over 126 cells, each ± its standard error. Learned potentials melted, quenched and relaxed them, and r²SCAN relaxed their middles further.\nLeft out: 1 because the gap was under 0.2 eV; 1 because an atom of the melt reached an outer face.\nThreshold shift from the blank: −0.42 ± 0.08 V. Single cells scatter by 0.89 V, with quartiles of −1.01, −0.45 and +0.20 V.\nThat is a dipole of −0.15 ± 0.03 D for each added cation, counted positive where the hafnia's side is positive.\nFrom the stack with no layer, the shift would be −0.15 ± 0.08 V. The check against measurements didn't settle which zero is better.\nFormal ionic charges on the same atoms, with no electronic screening, would give −0.09 ± 0.30 V from the blank.\nIn 4 of the cells, HSE06 at fixed atoms moves the shift by +0.01 ± 0.01 V. That isn't included.\nNo measured shift was compared for Lu.\nMeasured with Sr alone, in other stacks: the most negative of five caps of unknown dose (Kirsch et al., Applied Physics Letters, 2008), whose shifts were 0.25 to 0.6 V in size (Sivasubramani et al., VLSI Symposium 2007).\nLu: effective coordination number 5.1, with Lu–O bonds of 2.20 Å. Of its oxygens, 50% also bind Si and 56% Hf. Its depths have a standard deviation of 2.0 Å.\nSr: effective coordination number 5.3, with Sr–O bonds of 2.55 Å. Of its oxygens, 56% also bind Si and 52% Hf. Its depths have a standard deviation of 2.1 Å.\nAgainst the stack with no layer, Si–O–Si bridges change by −3.2 ± 0.2 a cell, and oxygens on just one Si by +6.4 ± 0.4. Against the blank, whose HfO₂ itself opens about two bridges, they change by −1.1 ± 0.2 and +2.4 ± 0.4.\nThickness added to the stack with no layer: +2.46 ± 0.03 Å. The melt was held 2.55 Å taller, by an assumed 35.1 Å³ for each added cation with its oxygen, so this thickness mostly repeats an input.\nGap of the whole slab: 4.90 ± 0.05 eV, against 5.09 in the blank. It is r²SCAN's mean of 3.81 eV, plus the 1.09 eV that HSE06 adds in 4 of the cells.\nIn r²SCAN the highest filled state lies 92% on O, with 23% in the two unmelted outer layers. In r²SCAN the lowest empty state lies 49% on O, 41% on Hf, 6% on Si, with 61% in the two unmelted outer layers. A state's shares are as our DFT code divides it among the atoms, and another division would give other shares.\nEnergy to take in a cation from Lu₂O₃ (space group 206, relaxed in r²SCAN in VASP) and SrO (space group 225, relaxed in r²SCAN in VASP): −0.16 ± 0.03 eV. It includes what the fast quench leaves in the glass.\nr²SCAN's root mean square force on the melted atoms was 0.20 eV/Å before it relaxed them. The largest force left in a cell has a median of 0.11 eV/Å, and is at most 2.61.", "run_times": ["melt and quench of 2 cells with the learned potential PET-MAD, 64 runs (163 atoms): 2,035 to 5,457 s each on 4 vCPUs (AMD EPYC, Intel Xeon).", "r²SCAN relaxation in our DFT code, 127 runs (163 atoms): 138 to 1,285 s each on 16 vCPUs (AMD EPYC, Intel Xeon).", "HSE06 single point in our DFT code, 4 runs (163 atoms): 678 to 1,212 s each on 16 vCPUs (Intel Xeon)."]}